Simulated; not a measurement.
{"material": "Pm-3n Nb₃Ge(111) on Fm-3m Ni(111)", "family": "joints between two conductors", "design": {"substrate": "Ni", "film": "Nb3Ge", "fit": 1}, "method": "One abrupt interface between two stoichiometric slabs in vacuum, at 0 K, with the film strained to the substrate. Indices are on the axes of each space group's standard setting. Each crystal was relaxed beforehand in r²SCAN+rVV10 in VASP. The learned potential PET-MAD ranked its faces and endings, and with D3 chose the arrangement, and but for magnetic metals and some other magnets set the film's thinning and inner displacements and each slab's far face, which DFT holds as they are. r²SCAN+rVV10 in our DFT code (PAW, 480 eV, dipole correction) relaxed up to 6 Å on each side of the interface, and the same atoms of each slab alone, for up to three pairs of endings. The values are those of the pair with the highest work of separation less the cost of its two cuts, which is the potential's less what the bare slabs gain in DFT.", "check_against_measurements": {"summary": "The works were compared with published values for 30 pairs. The 6 pairs of solid elements, whose values rest on estimated surface energies, were 0.27 J/m² off (root mean square), but the 24 of a metal on a carbide, nitride or boride, mostly measured as liquid drops and then raised by 28% (the median by which the solid metals' calculated surface energies exceed their liquids' measured surface tensions), were 1.3 J/m² too high on average, and their differences hardly beat predicting none (1.15 against 1.26 J/m²). The work functions of 41 faces, nearly all of elements, were 0.31 eV off, and 0.11 eV too low on average. Works between other compounds, and the distance, are unchecked. About a fifth of the library was added after this comparison: most of its magnets, ordered alloys and semimetals, every crystal of over 24 atoms, and those with Pr, Nd or a noble gas.", "properties": {"work of separation": {"bar": "missed, with an error in a change of 1.18 J/m², against a bar of 0.45 and 1.44 for predicting no change", "least_change_taken_as_resolved": "1.45 J/m²"}, "contact potential": {"bar": "missed, with an error in a change of 0.41 eV, against a bar of 0.30 and 0.82 for predicting no change", "least_change_taken_as_resolved": "0.45 eV"}}}, "warnings": ["Nothing tests how far the two crystals would react in time, or whether this interface could be grown. Other faces, endings or oxygen contents can give very different values."], "substrate": {"formula": "Ni", "space_group": "Fm-3m", "lattice_lengths_A": [3.469, 3.469, 3.469], "face": "(111)", "cells_in_the_ending": 1, "outer_planes_before_relaxing": "Ni, Ni at 2.0 Å", "bare_work_function_eV": 4.98}, "film": {"formula": "Nb3Ge", "space_group": "Pm-3n", "lattice_lengths_A": [5.134, 5.134, 5.134], "face": "(111)", "cells_in_the_ending": 1, "outer_planes_before_relaxing": "Nb₃, Ge at 0.7 Å, Nb₃ at 1.5 Å, Ge at 2.2 Å", "on_the_relaxed_bare_face": "each element's outermost atom lies at a depth of 0.0 Å for Nb and 0.7 Å for Ge", "note": "The lattice lengths are the unstrained crystal's, and the bare levels the strained film's.", "bare_work_function_eV": 3.68}, "fit": "1 cell of Nb₃Ge(111) on 9 of Ni(111), with [01-1] along [10-1], in 46.9 Å² and 86 atoms; the film is strained by +1.4% and +1.4% in the plane and −1.0% along its normal", "values": {"work_of_separation_J_per_m2": 3.71, "shortest_distance_across_A": 2.31, "contact_potential_eV": -1.3}, "standard_errors": {"work_of_separation_J_per_m2": 0.02, "contact_potential_eV": 0.17, "shortest_distance_across_A": 0.01}, "definitions": {"work_of_separation_J_per_m2": "The energy to part the interface into two relaxed slabs, with the film still strained.", "shortest_distance_across_A": "The shortest distance between an atom of the substrate and one of the film.", "contact_potential_eV": "The film's work function less the substrate's, on the bare faces that join.", "standard_errors": "Rough allowances for tied endings, a field in a slab, charge in r²SCAN's bands or a semimetal's gap on the k-mesh. They aren't statistical, and leave out the method's own error."}, "search": ["the learned potential PET-MAD, with D3's dispersion, relaxed 32 placings of 2 pairs of endings, and has a work of separation of 4.38 J/m² for this one", "Nb₃Ge ends, before relaxing and in one cell of its face, in Nb₃, Ge at 0.7 Å, Nb₃ at 1.5 Å, Ge at 2.2 Å", "in the search, ferromagnetic Ni kept its bulk's structure throughout"], "other_endings": ["in the same DFT with Nb₃Ge ending in Ge, Nb₃ at 0.7 Å, Ge at 1.5 Å, Nb₃ at 2.2 Å, which ranks 0.05 J/m² behind: contact potential −0.96 eV and work of separation 3.68 J/m², with a bare work function of 4.02 eV for Nb₃Ge and Ge–Ni nearest across (its joined cell's furthest atom, of Ge, moved 0.41 Å)", "another pair of endings ties with the first, in this ranking or in the potential's alone, so its values could have come first"], "bonding": "shortest distance across 2.31 Å (Nb–Ni, the film's atom first); contacts within 1.17 times their covalent radii and 0.7 Å of both atoms' shortest: Nb–Ni 34.1 per nm² at 2.31–2.98 Å, Ge–Ni 2.1 per nm² at 2.60 Å", "structure": {"cell_A": [[7.359, 0.0, 0.0], [-3.679, 6.373, 0.0], [0.0, 0.0, 35.84]], "symbols": "Ni Ni Ni Ni Ni Ni Ni Ni Ni Ni Ni Ni Ni Ni Ni Ni Ni Ni Ni Ni Ni Ni Ni Ni Ni Ni Ni Ni Ni Ni Ni Ni Ni Ni Ni Ni Ni Ni Ni Ni Ni Ni Ni Ni Ni Ni Ni Ni Ni Ni Ni Ni Ni Ni Ge Nb Nb Nb Ge Nb Nb Nb Ge Nb Nb Nb Ge Nb Nb Nb Ge Nb Nb Nb Ge Nb Nb Nb Ge Nb Nb Nb Ge Nb Nb Nb", "substrate_atoms": 54, "positions_from_the_learned_potential_A": [[1.23, 0.71, 6.7], [0.0, 1.42, 8.71], [0.0, 0.0, 10.71], [1.23, 0.71, 12.71], [0.0, 1.42, 14.71], [0.0, 0.0, 16.72], [-0.0, 2.83, 6.7], [-1.23, 3.54, 8.71], [-1.23, 2.12, 10.71], [0.0, 2.83, 12.71], [-1.23, 3.54, 14.71], [-1.23, 2.12, 16.72], [-1.23, 4.96, 6.7], [-2.45, 5.66, 8.71], [4.91, 4.25, 10.71], [-1.23, 4.96, 12.71], [-2.45, 5.66, 14.71], [4.91, 4.25, 16.72], [3.68, 0.71, 6.7], [2.45, 1.42, 8.71], [2.45, -0.0, 10.71], [3.68, 0.71, 12.71], [2.45, 1.42, 14.71], [2.45, -0.0, 16.72], [2.45, 2.83, 6.7], [1.23, 3.54, 8.71], [1.23, 2.12, 10.71], [2.45, 2.83, 12.71], [1.23, 3.54, 14.71], [1.23, 2.12, 16.72], [1.23, 4.96, 6.7], [0.0, 5.66, 8.71], [0.0, 4.25, 10.71], [1.23, 4.96, 12.71], [0.0, 5.66, 14.71], [0.0, 4.25, 16.72], [6.13, 0.71, 6.7], [4.91, 1.42, 8.71], [4.91, -0.0, 10.71], [6.13, 0.71, 12.71], [4.91, 1.42, 14.71], [4.91, -0.0, 16.72], [4.91, 2.83, 6.7], [3.68, 3.54, 8.71], [3.68, 2.12, 10.71], [4.91, 2.83, 12.71], [3.68, 3.54, 14.71], [3.68, 2.12, 16.72], [3.68, 4.96, 6.7], [2.45, 5.66, 8.71], [2.45, 4.25, 10.71], [3.68, 4.96, 12.71], [2.45, 5.66, 14.71], [2.45, 4.25, 16.72], [2.45, 3.09, 29.14], [4.32, 0.81, 28.52], [3.49, 5.84, 28.53], [-0.46, 2.62, 28.52], [-1.23, 5.21, 27.71], [4.32, 3.02, 27.2], [1.57, 4.75, 27.2], [1.45, 1.5, 27.2], [6.13, 0.96, 26.36], [4.24, 5.2, 25.72], [-0.28, 3.58, 25.72], [3.39, 0.48, 25.72], [2.45, 3.08, 24.97], [0.64, 0.98, 24.24], [5.18, 2.56, 24.23], [1.54, 5.71, 24.24], [-1.23, 5.21, 23.51], [0.55, 3.1, 22.79], [3.39, 1.51, 22.75], [3.37, 4.73, 22.77], [6.13, 0.95, 22.04], [0.58, 5.31, 21.32], [1.48, 0.41, 21.34], [5.27, 3.57, 21.35], [2.37, 3.14, 20.79], [4.56, 0.84, 19.27], [3.38, 5.79, 19.76], [-0.33, 2.51, 19.76], [-1.24, 5.15, 19.17], [4.19, 3.29, 18.74], [1.36, 4.5, 18.69], [1.85, 1.37, 18.74]], "relaxed_positions_A": [[1.23, 0.71, 6.7], [0.0, 1.42, 8.71], [0.0, 0.0, 10.71], [1.22, 0.71, 12.71], [-0.04, 1.38, 14.74], [0.02, -0.02, 17.03], [0.0, 2.83, 6.7], [-1.23, 3.54, 8.71], [-1.23, 2.12, 10.71], [-0.0, 2.82, 12.71], [-1.22, 3.49, 14.7], [-1.28, 2.07, 17.05], [-1.23, 4.96, 6.7], [-2.45, 5.66, 8.71], [4.91, 4.25, 10.71], [-1.23, 4.95, 12.73], [-2.47, 5.69, 14.73], [4.94, 4.25, 16.61], [3.68, 0.71, 6.7], [2.45, 1.42, 8.71], [2.45, 0.0, 10.71], [3.68, 0.7, 12.73], [2.43, 1.4, 14.7], [2.48, -0.08, 16.82], [2.45, 2.83, 6.7], [1.23, 3.54, 8.71], [1.23, 2.12, 10.71], [2.45, 2.83, 12.7], [1.22, 3.55, 14.65], [1.15, 2.15, 16.6], [1.23, 4.96, 6.7], [0.0, 5.66, 8.71], [0.0, 4.25, 10.71], [1.23, 4.96, 12.7], [0.0, 5.65, 14.74], [-0.05, 4.18, 16.73], [6.13, 0.71, 6.7], [4.91, 1.42, 8.71], [4.91, 0.0, 10.71], [6.13, 0.7, 12.71], [4.92, 1.4, 14.73], [4.95, -0.05, 16.78], [4.91, 2.83, 6.7], [3.68, 3.54, 8.71], [3.68, 2.12, 10.71], [4.91, 2.82, 12.69], [3.72, 3.5, 14.64], [3.67, 2.02, 16.68], [3.68, 4.96, 6.7], [2.45, 5.66, 8.71], [2.45, 4.25, 10.71], [3.68, 4.96, 12.71], [2.46, 5.66, 14.72], [2.53, 4.19, 16.58], [2.43, 3.13, 29.13], [4.3, 0.84, 28.51], [3.47, 5.88, 28.52], [-0.48, 2.65, 28.52], [-1.25, 5.25, 27.7], [4.31, 3.05, 27.2], [1.55, 4.78, 27.2], [1.43, 1.53, 27.2], [6.11, 0.99, 26.35], [4.22, 5.23, 25.71], [-0.29, 3.61, 25.71], [3.37, 0.51, 25.71], [2.43, 3.12, 24.97], [0.62, 1.01, 24.23], [5.16, 2.6, 24.23], [1.52, 5.74, 24.23], [-1.25, 5.24, 23.51], [0.54, 3.14, 22.77], [3.38, 1.5, 22.74], [3.39, 4.76, 22.76], [6.11, 0.98, 22.04], [0.58, 5.32, 21.32], [1.48, 0.44, 21.34], [5.28, 3.6, 21.31], [2.38, 3.17, 20.79], [4.5, 0.89, 19.28], [3.36, 5.82, 19.77], [-0.31, 2.55, 19.73], [-1.23, 5.21, 19.18], [4.15, 3.38, 18.69], [1.41, 4.52, 18.65], [1.84, 1.46, 18.7]], "largest_force_eV_per_A": 0.064}, "run_times": ["structure search with the learned potential PET-MAD and D3 (86 atoms): 87 s on 16 vCPUs (AMD EPYC).", "r²SCAN+rVV10 relaxation of a slab in our DFT code, 5 runs (32 to 86 atoms): 73 to 2,416 s each on 16 vCPUs (AMD EPYC, Intel Xeon).", "r²SCAN+rVV10 single point of a slab in our DFT code, 2 runs (86 atoms): 434 to 865 s each on 60 vCPUs (Intel Xeon).", "r²SCAN+rVV10 single point of a slab in our DFT code, 3 runs (32 to 54 atoms): 45 to 97 s each on 16 vCPUs (AMD EPYC, Intel Xeon)."]}